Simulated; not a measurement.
{"formula": "MgCdSe2", "space_group": "P-4m2", "property": "point defect", "of": {"defect": "N on Se's site"}, "method": {"name": "r²SCAN+rVV10 supercell at one k-point, searched from several starting structures in PBEsol, corrected for its size, and set against HSE06's band edges", "program": "VASP 6.6.1, with our DFT code for the band edges and the permittivity, and pydefect 0.10.1 for the correction", "known_error": "Twenty-four acceptors' levels were 0.26 eV from measured ones on average, and mostly too deep, and localised holes were up to 0.8 eV too deep; formation energies were 0.5 eV off for Schottky and Frenkel pairs, nearly all in halides, and a like calculation of neutral oxygen vacancies was 0.8 eV off."}, "notes": ["Charges from +3 to −1 were calculated, in a supercell of 48 atoms whose images lie 11.3 Å apart. There, at one k-point, VASP relaxed 16 defect structures with PBEsol, and then, with r²SCAN+rVV10, the best at each charge that the defect held. A relaxation stops, often at its first step in the second functional, once it is predicted to gain under 4 meV more in the first or 8 meV in the second, and that gain is counted. One that runs out of steps may have up to 50 meV left. The size correction (after Kumagai and Oba) uses a static permittivity of 7.9 to 8.1 by axis.", "N₂ is taken as no richer than at 1000 K and 1 bar, and all else is at 0 K.", "The remaining notes are on the crystal's structure and ground state.", "The gap in r²SCAN+rVV10 is typically 20 to 30% too narrow, by our tests."], "caution": "Some of these results are doubtful; see the notes after them.", "values": {"host_band_gap_eV": 2.49, "stable_charges": [2, 1, 0, -1], "transition_levels": [{"charges": "+2/+1", "above_valence_band_eV": 0.05, "below_conduction_band_eV": 2.44}, {"charges": "+1/0", "above_valence_band_eV": null, "below_conduction_band_eV": null}, {"charges": "0/-1", "above_valence_band_eV": 0.55, "below_conduction_band_eV": 1.94, "kind": "hole localised at the defect"}], "formation_energy_with_fermi_level_at_valence_band_top_eV": {"+3": 3.28, "+2": 3.08, "+1": 3.13, "0": 3.21, "-1": 3.76}, "formation_energy_with_fermi_level_in_mid_gap_eV": 2.51, "growth_for_these_energies": {"favours_the_defect": "most", "chemical_potentials_from_elements_at_0_K_eV": {"N": -1.03, "Se": -1.45}, "in_equilibrium_with": ["the phases into which the crystal would decompose, in its place", "elemental Cd", "N₂ gas at 1000 K and 1 bar", "solid MgSe from the Materials Project"]}, "unpaired_electrons": {"+2": 1, "+1": 0, "0": 1, "-1": 0}}, "structure": {"cell": {"a": 4.259, "c": 5.991}, "sites": [["Mg", "1a", 0, 0, 0], ["Cd", "1c", 0.5, 0.5, 0.5], ["Se", "2g", 0, 0.5, 0.2388]], "relaxed_in": "r²SCAN+rVV10", "starting_structure": "a calculated one, made by putting other elements into a structure from the Materials Project or the Crystallography Open Database and relaxing it with the learned potential PET-OMat"}, "ground_state": {"method": "r²SCAN+rVV10", "program": "our DFT code", "energy_above_hull_meV_per_atom": 14, "magnetic_order": "none"}, "notes_on_the_results": {"notes": ["Aligned by the mean electrostatic potential, HSE06's valence-band top lies 0.30 eV below r²SCAN+rVV10's, and its conduction-band bottom 0.16 eV above r²SCAN+rVV10's, whose gap is 2.02 eV with the supercell's settings. Unless it is said below, a deep level stays put while those edges move, so its depth changes by that edge's shift.", "The level (+1/0) isn't settled, since if the localised hole comes out too deep, it comes out too near the valence band. The crossing (+1/−1) doesn't depend on that, and lies 0.32 eV above the valence-band top. At the level (0/−1) the hole is localised on a single N (one with 2 Cd and 2 Mg neighbours). Its energy is taken from the orbital that it empties, in the distorted cell with that orbital filled, since r²SCAN would spread it out, and moves with the valence-band top from r²SCAN to HSE06. In our tests holes that spread this far over their neighbours came out 0.2 to 0.3 eV too deep in a cell of the usual size.", "At a charge of −1, it has 2 Mg at 2.02 Å and 2 Cd at 2.19 Å, where Se had 2 Mg at 2.57 Å and 2 Cd at 2.64 Å. At a charge of +1, it has 1 Se at 1.97 Å, 2 Mg at 2.06 Å and 1 Cd at 2.26 Å, where Se had 2 Mg at 2.57 Å and 2 Cd at 2.64 Å, and lies 1.2 Å off the site, and one Se atom has moved 1.1 Å towards the defect's site. At a charge of +2, with one unpaired electron and 73% of the atoms' spin on one Se and one N, it has 1 Se at 1.86 Å, 2 Mg at 2.10 to 2.13 Å and 1 Cd at 2.32 Å, where Se had 2 Mg at 2.57 Å and 2 Cd at 2.64 Å, and lies 1.2 Å off the site, and one Se atom has moved 1.3 Å towards the defect's site. At a charge of 0 the defect has the localised hole. 42% of its orbital is on one N. The N's 2 bonds to Mg, of 2.02 Å, lengthen by 0.08 Å, and its 2 bonds to Cd, of 2.19 Å, lengthen by 0.04 Å.", "At a charge of +3 it or the atoms near it can rearrange, but the best such structure that was found misses being stable by 0.20 eV where it comes nearest: it has 1 Se at 1.84 Å, 2 Mg at 2.05 to 2.11 Å and 1 Cd at 2.33 Å, where Se had 2 Mg at 2.57 Å and 2 Cd at 2.64 Å, and lies 1.2 Å off the site, and one Se atom has moved 1.8 Å towards the defect's site.", "These energies put the crystal 14 meV per atom above its competing phases, which is within the functional's error, so the chemical potentials are those at which those phases coexist.", "The following capture's numbers are only for information, and aren't settled, since the carrier is loosely trapped, and in GaN such a one's emission came out 0.8 eV too low. At a charge of 0 the defect can capture an electron from the conduction-band bottom, which frees 1.94 eV. The atoms then move, by 3.5 amu^½ Å in mass-weighted distance, and give 0.31 eV to phonons, so the emission peaks at 1.63 eV. Of that relaxation, 0.12 eV is the correction for the cell's size, mostly for the ions' polarisation beyond it. The motion and its forces are only those within the cell. By the forces that set off that motion, the phonons' mean energy is 31 meV, and so the Huang–Rhys factor is 10. That makes the band 0.23 eV wide at half its height in the cold, and 0.31 eV at 300 K. The two states' parabolas cross 2.1 eV up, which is the classical barrier to capture without light. Any error in HSE06's gap passes into these energies.", "So near the valence-band top, and at so high a charge, (+2/+1) may not lie in the gap at all, given the error of the correction for the cell's size.", "These numbers aren't settled, and are only for information. Counted from the valence-band top, the runs put the level (+1/0) at 0.08 eV.", "The level (+2/+1) lies inside r²SCAN's own valence band, and would leave the gap if it moved with that edge to HSE06's. The level (+2/+1) lies so near the valence-band top that the charge +2 may not be stable. The charges +1 and 0 are stable by 0.24 eV at most, which is within this method's error, so they may not all be stable. Only the nearest neighbours are listed, so longer bonds may be left out. HSE06 often makes so wide a gap too narrow, by a few tenths of an eV or, in the widest, by over 2 eV, so levels may lie further from one edge or both than is given, and one just inside the true gap may be missed. The edges' error also passes into the formation energies of charged states, and of those with a shallow or localised carrier."]}, "run_times": {"this_property": ["Our DFT code, r²SCAN single point, 2 runs (4 atoms): 3 s (96 k-points) and 7 s (360 k-points) on 4 vCPUs (Intel Xeon).", "Our DFT code, r²SCAN single point with band energies, 3 runs (4 atoms): from 4 s (96 k-points, bands at 3 k-points) to 7 s (96 k-points, bands at 78 k-points) on 4 vCPUs (Intel Xeon), summing to 16 s.", "Our DFT code, HSE06 single point (4 atoms, 108 k-points): 14 s on 16 vCPUs (Intel Xeon).", "Our DFT code, r²SCAN DFPT Γ-point phonons, permittivity and Born charges with their ground state (4 atoms, 150 k-points, 600-point k-mesh for the field's response in a reduced basis): 3.1 min on 4 vCPUs (Intel Xeon).", "pydefect, finite-size charge corrections, 26 runs: 2 to 5 s each on 4 vCPUs, summing to 64 s.", "Its runs, timed or not, include those on the perfect crystal, and any on an element, but not those behind its hull of competing phases."]}}